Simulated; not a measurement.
{"formula": "Co2HfIn", "space_group": "P4/mmm", "property": "orbital make-up of the electronic states", "method": {"name": "r²SCAN, with Löwdin's projections of the states", "program": "our DFT code", "known_error": "In our tests on 61 crystals, our DFT code and VASP agreed within 0.05 eV on a centre and 1 point on a share nine times in ten, but another choice of orbitals often changes a share by 10 to 60% of itself, and typically moves a centre by 0.1 eV, or by 0.3 for an early metal's d and 0.7 for a metal's p."}, "notes": ["Our DFT code projects the states on free atoms' orbitals, made orthogonal by Löwdin's method, and our own script averages over energy, so counts and shares are approximate.", "A shell's centre is the mean energy of the middle 80% of its filled states, over all its element's atoms, and its marks are the means around their 10% and 90% points. Its count includes its share of the bonds, so a formally empty shell has one too.", "Energies are from the Fermi level, and states are counted down to −12 eV, or −17 for Hf 5d, In 5s and In 5p. A shell may have gaps between its marks, so its centre is a mean and needn't be a level. Weight in a distant band can pull a mark far out, and the centre too.", "Densities of states are of both spins, and are converged to about 5%, except beside narrow peaks and in dips. Those at the Fermi level are averaged over about 0.1 eV, so beside a steep edge they take in its tail.", "The rest of the states lies in shells that aren't named, such as most elements' outer s, or in no orbital, as between the atoms. Most metals' empty p shells aren't projected on, so their neighbours' counts and shares take in part of that weight.", "These states are calculated without spin–orbit coupling, which would split Hf 5d and In 5p.", "The remaining notes are on the crystal's structure and ground state.", "r²SCAN puts the magnetic metals Cr, Fe and Co too low in energy beside many of their compounds, so one that has been made can seem unstable, most of all where that element is among its competing phases.", "r²SCAN can give a metal moments that are too large, or that the real one lacks, and can choose the wrong order."], "structure": {"cell": {"a": 3.159, "c": 6.28}, "sites": [["Co", "2g", 0, 0, 0.2365], ["Hf", "1c", 0.5, 0.5, 0], ["In", "1d", 0.5, 0.5, 0.5]], "relaxed_in": "r²SCAN", "starting_structure": "a calculated one from the Alexandria database"}, "values": {"filled_shells": {"Co 3d": {"electrons_per_atom": 7.8, "centre_eV": -1.93, "lower_mark_eV": -3.4, "upper_mark_eV": -0.7}, "Hf 5d": {"electrons_per_atom": 3.2, "centre_eV": -2.32, "lower_mark_eV": -4.3, "upper_mark_eV": -0.7}, "In 5s": {"electrons_per_atom": 1.1, "centre_eV": -6.3, "lower_mark_eV": -9.0, "upper_mark_eV": -2.6}, "In 5p": {"electrons_per_atom": 2.5, "centre_eV": -3.42, "lower_mark_eV": -7.2, "upper_mark_eV": -0.7}}, "states_at_the_fermi_level_per_eV_per_atom": 0.45, "mean_states_per_eV_per_atom_in_ranges_from_the_fermi_level": {"−1.5 to 0 eV": 1.19, "−0.3 to 0 eV": 0.68, "0 to 0.3 eV": 0.33, "0 to 1.5 eV": 0.31}, "shares_at_the_fermi_level_percent": {"Co 3d": 51, "Hf 5d": 21, "In 5p": 14, "In 5s": 1, "the rest": 13}, "states_at_the_fermi_level_per_eV_per_atom_of_its_element": {"Co 3d": 0.46, "Hf 5d": 0.37, "In 5s": 0.02, "In 5p": 0.26}}, "ground_state": {"method": "r²SCAN", "program": "our DFT code", "energy_above_hull_meV_per_atom": 92, "magnetic_order": "antiferromagnetic"}, "notes_on_the_results": {"notes": ["Within 1.5 eV of the Fermi level the density of states, per eV and atom and averaged over about 0.1 eV, is highest (2.21) at the lower end of that range. Within 1.5 eV of the Fermi level it is lowest (0.083) at +0.75 eV.", "The remaining notes are on the crystal's structure and ground state.", "The crystal lies 92 meV per atom above another structure of this formula, one from the Materials Project in space group Fm-3m."]}, "run_times": {"this_property": ["Our DFT code, r²SCAN single point with density of states (8 atoms, 363 k-points, 2,646-point k-mesh for the density of states, spin-polarised): 14 s on 16 vCPUs (AMD EPYC)."]}}